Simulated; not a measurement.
{"formula": "SrPd3Ga2", "space_group": "P6/mmm", "property": "Bader charges", "method": {"name": "r²SCAN, with Bader's analysis of the density", "program": "our DFT code", "known_error": "In our tests on over 100 crystals, our DFT code's and VASP's mean charges of an element differed by 0.01 e in the median, and by about 0.3 e at most, in perchlorates, where our DFT code's match a calculation with all the electrons."}, "notes": ["A Bader charge is not an oxidation state: in a salt it's usually smaller, and in an alloy it also counts how the atoms share the space.", "Our own script averages the atoms' charges, and gives any maximum of the density on a bond between two like atoms of a non-metal or metalloid to those atoms.", "Electrons between the atoms, as in an electride, count as an atom's unless the density has a maximum there."], "values": {"mean_charges_e": {"Sr": 1.41, "Pd": -0.67, "Ga": 0.29}, "mean_basin_volumes_Å3": {"Sr": 18.6, "Pd": 20.9, "Ga": 14.7}}, "structure": {"cell": {"a": 5.694, "c": 3.941}, "sites": [["Sr", "1a", 0, 0, 0], ["Pd", "3g", 0.5, 0, 0.5], ["Ga", "2c", "1/3", "2/3", 0]], "relaxed_in": "r²SCAN", "starting_structure": "a calculated one from the Open Quantum Materials Database"}, "ground_state": {"method": "r²SCAN", "program": "our DFT code", "energy_above_hull_meV_per_atom": 0, "magnetic_order": "none"}, "run_times": {"this_property": ["Our DFT code, r²SCAN single point with Bader charges (6 atoms, 1,053 k-points): 14 s on 4 vCPUs (AMD EPYC)."]}}